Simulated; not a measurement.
{"formula": "Mg3MnO4", "space_group": "Pm-3m", "property": "effective masses", "method": {"name": "r²SCAN+U without spin–orbit coupling or phonons, as the bare bands' conductivity masses, averaged over each edge's carriers at 300 K", "program": "The DFT code and BoltzTraP2 26.3.1"}, "notes": ["The distance to the next band is the least at one k-point, among the states within 0.1 eV of the edge.", "The moments are held in their order, which a real crystal may have lost at 300 K. Another order, even of nearly the same energy, can halve or double a heavy mass.", "These masses can depend strongly on the U, and with the same U two codes differed by a quarter in one of our tests. Real carriers in such a crystal may hop as small polarons, which are left out.", "The remaining notes are on the crystal's structure and ground state.", "In our tests on oxides of divalent Mn or Ni, the gap in r²SCAN with a U was mostly too narrow, by up to 1.8 eV.", "r²SCAN+U can choose the wrong magnetic order, or give one to a crystal that really has none."], "caution": "Some of these results are doubtful; see the notes after them.", "values": {"electron_mass_mₑ": 0.35, "electron_density_of_states_mass_mₑ": 0.35, "effective_density_of_conduction_states_at_300_K_per_cm3": 5.2e+18, "distance_to_the_next_conduction_band_of_its_spin_eV": 1.67, "hole_mass_mₑ": 3.8, "hole_density_of_states_mass_mₑ": 20, "effective_density_of_valence_states_at_300_K_per_cm3": 2.2e+21, "distance_to_the_next_valence_band_of_its_spin_eV": 0.0}, "structure": {"cell": {"a": 4.285}, "sites": [["Mg", "3c", 0, 0.5, 0.5], ["Mn", "1a", 0, 0, 0], ["O", "1b", 0.5, 0.5, 0.5], ["O", "3d", 0.5, 0, 0]], "relaxed_in": "r²SCAN+U (U = 1.7 eV on Mn)", "starting_structure": "a calculated one from the Materials Project"}, "ground_state": {"method": "r²SCAN+U", "program": "dft", "energy_above_hull_meV_per_atom": 31, "magnetic_order": "antiferromagnetic"}, "notes_on_the_results": {"notes": ["Two bands of one spin meet at the valence top, to within 5 meV.", "The magnetic cell is twice as large as the crystal's primitive cell. That folds the bands, so the next band can be the same one, brought from another wavevector.", "The remaining notes are on the crystal's structure and ground state.", "Another structure of this formula, one from the Materials Project in space group I4/mmm, lies 7 meV per atom below the crystal."], "on_the_method": {"known_error": "We have no test on magnets or on bands as narrow as its holes', whose masses depend strongly on the functional and the U, and whose real carriers often hop as small polarons."}}, "run_times": {"this_property": ["r²SCAN+U single point with band energies, 2 runs (16 atoms, 6×6×6 k-mesh, spin-polarised): 5 s (bands at 1 k-point) and 11 s (bands at 20 k-points) on 4 vCPUs (AMD EPYC).", "r²SCAN+U single point with band energies, 5 runs (16 atoms, 6×6×6 k-mesh, spin-polarised): from 7 s (bands at 43 k-points) to 21 s (bands at 320 k-points) on 16 vCPUs (AMD EPYC), summing to 70 s.", "BoltzTraP2, band interpolation and Boltzmann transport (16 atoms, 6 bands, 352 irreducible k-points): 14 s on 4 vCPUs (Intel Xeon).", "Together these used 21 vCPU-minutes."]}}